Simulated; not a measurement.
{"formula": "Ca2Pd5Ga2Al", "space_group": "P4/mbm", "property": "electric field gradients and quadrupole couplings", "method": {"name": "r²SCAN", "program": "our DFT code", "known_error": "In our tests on 74 crystals, 83 quadrupole couplings of various elements lay typically 10% from the measured ones, and within 25% four times in five, though small ones can be far off."}, "notes": ["The gradients are for atoms at rest. Vzz is the tensor's principal value of largest size. A coupling is the size of eQVzz/h, for the isotope's tabulated quadrupole moment Q (Stone, IAEA, INDC(NDS)-0833, 2021). A site's number counts its element's sites in the structure's order."], "caution": "Some of these results are doubtful; see the notes after them.", "values": {"sites": {"Ca": {"Vzz_1e21_V_per_m2": 3.56, "asymmetry": 0.54, "isotope": "43Ca", "quadrupole_coupling_size_MHz": 3.52, "highest_NQR_line_MHz": 0.731}, "Pd1": {"Vzz_1e21_V_per_m2": 6.94, "asymmetry": 0.33, "isotope": "105Pd", "quadrupole_coupling_size_MHz": 111, "highest_NQR_line_MHz": 32.6}, "Pd2": {"Vzz_1e21_V_per_m2": 2.75, "asymmetry": 0.69, "isotope": "105Pd", "quadrupole_coupling_size_MHz": 43.8, "highest_NQR_line_MHz": 12.2}, "Ga": {"Vzz_1e21_V_per_m2": null}, "Al": {"Vzz_1e21_V_per_m2": 0.22, "asymmetry": 0.0, "Vzz_axis": "along c", "isotope": "27Al", "quadrupole_coupling_size_MHz": 0.788, "highest_NQR_line_MHz": 0.236}}}, "structure": {"cell": {"a": 10.207, "c": 3.344}, "sites": [["Ca", "4g", 0.1737, 0.6737, 0], ["Pd", "2c", 0, 0.5, 0.5], ["Pd", "8j", 0.0573, 0.1963, 0.5], ["Ga", "4g", 0.372, 0.872, 0], ["Al", "2a", 0, 0, 0]], "relaxed_in": "r²SCAN", "starting_structure": "a calculated one from the Alexandria database"}, "ground_state": {"method": "r²SCAN", "program": "our DFT code", "energy_above_hull_meV_per_atom": 86, "magnetic_order": "none"}, "notes_on_the_results": {"notes": ["In 10²¹ V/m², Vzz comes out as −0.11 (asymmetry 0.32) at Ga. That isn't given as a value, since it changes much with the k-points.", "By Löwdin's projections, Al's p orbital along the axis of Vzz holds 0.73 electrons, and the two across it 0.80 each on average. These counts move charge from anions to cations, so they compare only between sites with like neighbours, and to about 0.03 electron. In our tests an imbalance of under 0.2 electron followed the gradient poorly.", "The gradient at Pd1 and Pd2 is what is left of large parts that cancel. In our repeats of gradients over 0.3 × 10²¹ V/m² that passed our other checks, our DFT code's and VASP's sizes differed by over a quarter at 3 of 36 sites of Pd and 12 of 55 of Pt.", "At Ca, Pd1 and Pd2, a coarser mesh of k-points may change the gradient by up to a quarter, or by 0.04 × 10²¹ V/m² where it is small."]}, "run_times": {"this_property": ["Our DFT code, r²SCAN single point with electric field gradients, 2 runs (20 atoms): 17 s (256 k-points) and 30 s (550 k-points) on 16 vCPUs (Intel Xeon).", "Our DFT code, r²SCAN single point (20 atoms, 256 k-points): 40 s on 16 vCPUs (Intel Xeon).", "Together these used 23 vCPU-minutes."]}}